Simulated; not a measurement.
{"formula": "YGeF7", "space_group": "P2_1", "property": "electric field gradients and quadrupole couplings", "method": {"name": "r²SCAN", "program": "dft", "known_error": "In our tests on 74 crystals, 83 quadrupole couplings of various elements lay typically 10% from the measured ones, and within 25% four times in five, though small ones can be far off."}, "notes": ["The gradients are for atoms at rest. Vzz is the tensor's principal value of largest size. A coupling is the size of eQVzz/h, for the isotope's tabulated quadrupole moment Q (Stone, IAEA, INDC(NDS)-0833, 2021). A site's number counts its element's sites in the structure's order.", "The remaining notes are on the crystal's structure and ground state.", "The gap of a halide in r²SCAN is typically 25 to 35% too narrow, by our tests."], "caution": "Some of these results are doubtful; see the notes after them.", "structure": {"cell": {"a": 5.806, "b": 5.371, "c": 7.852, "beta": 101.95}, "sites": [["Y", "2a", 0.1629, 0, 0.1879], ["Ge", "2a", 0.3075, 0.0146, 0.7216], ["F", "2a", 0.076, 0.6618, 0.0301], ["F", "2a", 0.0644, 0.8047, 0.7106], ["F", "2a", 0.1122, 0.2795, 0.7065], ["F", "2a", 0.262, 0.0053, 0.4893], ["F", "2a", 0.3616, 0.0275, 0.9551], ["F", "2a", 0.4806, 0.2643, 0.2628], ["F", "2a", 0.4574, 0.7319, 0.2781]], "relaxed_in": "r²SCAN", "starting_structure": "a guess, made by putting other elements into another crystal's structure, and relaxing or resizing it with learned potentials"}, "values": {"sites": {"Y": {"Vzz_1e21_V_per_m2": -5.53, "asymmetry": 0.84}, "Ge": {"Vzz_1e21_V_per_m2": 1.37, "asymmetry": 0.86, "Vzz_axis": "towards a neighbouring F", "isotope": "73Ge", "quadrupole_coupling_size_MHz": 6.49, "highest_NQR_line_MHz": 1.01}, "F1": {"Vzz_1e21_V_per_m2": 5.44, "asymmetry": 0.65}, "F2": {"Vzz_1e21_V_per_m2": 15.9, "asymmetry": 0.09}, "F3": {"Vzz_1e21_V_per_m2": 14.9, "asymmetry": 0.02}, "F4": {"Vzz_1e21_V_per_m2": 16.4, "asymmetry": 0.03}, "F5": {"Vzz_1e21_V_per_m2": 15.4, "asymmetry": 0.09}, "F6": {"Vzz_1e21_V_per_m2": 15.6, "asymmetry": 0.09}, "F7": {"Vzz_1e21_V_per_m2": 15.2, "asymmetry": 0.09}}}, "ground_state": {"method": "r²SCAN", "program": "dft", "energy_above_hull_meV_per_atom": 11, "magnetic_order": "none"}, "notes_on_the_results": {"notes": ["By Löwdin's projections, Ge's p orbital along the axis of Vzz holds 0.45 electrons, and the two across it 0.45 each on average. These counts move charge from anions to cations, so they compare only between sites with like neighbours, and to about 0.03 electron. In our tests an imbalance of under 0.2 electron followed the gradient poorly.", "Where the asymmetry is near 1, Vzz's sign and axis say little.", "The remaining notes are on the crystal's structure and ground state.", "The crystal lies 11 meV per atom above another structure of this formula, one built by analogy with a form of YPtF₇, in space group P2_1/c."]}, "run_times": {"this_property": ["r²SCAN single point with electric field gradients (18 atoms, 160 k-points): 11 s on 16 vCPUs (AMD EPYC).", "r²SCAN single point (18 atoms, 160 k-points): 15 s on 16 vCPUs (AMD EPYC).", "Together these used 6.9 vCPU-minutes."]}}